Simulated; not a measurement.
{"formula": "Ti5Pd5Cu2", "space_group": "C2/m", "property": "electric field gradients and quadrupole couplings", "method": {"name": "r²SCAN", "program": "our DFT code", "known_error": "In our tests on 74 crystals, 83 quadrupole couplings of various elements lay typically 10% from the measured ones, and within 25% four times in five, though small ones can be far off."}, "notes": ["The gradients are for atoms at rest. Vzz is the tensor's principal value of largest size. A coupling is the size of eQVzz/h, for the isotope's tabulated quadrupole moment Q (Stone, IAEA, INDC(NDS)-0833, 2021). A site's number counts its element's sites in the structure's order."], "caution": "Some of these results are doubtful; see the notes after them.", "structure": {"cell": {"a": 12.754, "b": 3.274, "c": 9.258, "beta": 112.56}, "sites": [["Ti", "2a", 0, 0, 0], ["Ti", "4i", 0.1598, 0, 0.4938], ["Ti", "4i", 0.2558, 0, 0.2359], ["Pd", "2d", 0, 0.5, 0.5], ["Pd", "4i", 0.3474, 0, 0.0174], ["Pd", "4i", 0.4086, 0, 0.749], ["Cu", "4i", 0.0762, 0, 0.7399]], "relaxed_in": "r²SCAN", "starting_structure": "a calculated one from the Alexandria database"}, "values": {"sites": {"Ti1": {"Vzz_1e21_V_per_m2": 1.85, "asymmetry": 0.56, "isotope": "49Ti", "quadrupole_coupling_size_MHz": 11.0, "highest_NQR_line_MHz": 2.29}, "Ti2": {"Vzz_1e21_V_per_m2": 2.23, "asymmetry": 0.23, "isotope": "49Ti", "quadrupole_coupling_size_MHz": 13.3, "highest_NQR_line_MHz": 2.83}, "Ti3": {"Vzz_1e21_V_per_m2": 1.22, "asymmetry": 0.22, "isotope": "49Ti", "quadrupole_coupling_size_MHz": 7.29, "highest_NQR_line_MHz": 1.55}, "Pd1": {"Vzz_1e21_V_per_m2": -10.1, "asymmetry": 0.02, "isotope": "105Pd", "quadrupole_coupling_size_MHz": 162, "highest_NQR_line_MHz": 48.5}, "Pd2": {"Vzz_1e21_V_per_m2": -3.54, "asymmetry": 0.13, "isotope": "105Pd", "quadrupole_coupling_size_MHz": 56.4, "highest_NQR_line_MHz": 16.9}, "Pd3": {"Vzz_1e21_V_per_m2": 6.3, "asymmetry": 0.99, "isotope": "105Pd", "quadrupole_coupling_size_MHz": 101, "highest_NQR_line_MHz": 26.7}, "Cu": {"Vzz_1e21_V_per_m2": 1.99, "asymmetry": 0.74, "Vzz_axis": "at 73° to its shortest bond (to Pd)", "isotope": "63Cu", "quadrupole_coupling_size_MHz": 10.6, "highest_NQR_line_MHz": 5.76}}}, "ground_state": {"method": "r²SCAN", "program": "our DFT code", "energy_above_hull_meV_per_atom": 61, "magnetic_order": "none"}, "notes_on_the_results": {"notes": ["By Löwdin's projections, Cu's d orbitals hold 9.71 electrons, and dxy + dx²−y² − (dxz + dyz)/2 − dz² is +0.02, with z along the axis of Vzz. These counts move charge from anions to cations, so they compare only between sites with like neighbours, and to about 0.03 electron. A positive imbalance makes Vzz more positive, but uneven p orbitals, which aren't counted, often outweigh it.", "The gradient at Pd1, Pd2 and Pd3 is what is left of large parts that cancel. In our repeats of gradients over 0.3 × 10²¹ V/m² that passed our other checks, our DFT code's and VASP's sizes differed by over a quarter at 3 of 36 sites of Pd and 12 of 55 of Pt.", "At Ti1, Ti2, Ti3, Pd1, Pd2 and Pd3, a coarser mesh of k-points may change the gradient by up to a quarter, or by 0.04 × 10²¹ V/m² where it is small.", "Where the asymmetry is near 1, Vzz's sign and axis say little."]}, "run_times": {"this_property": ["Our DFT code, r²SCAN single point with electric field gradients, 2 runs (12 atoms): 17 s (525 k-points) and 42 s (1,152 k-points) on 16 vCPUs.", "Our DFT code, r²SCAN single point (12 atoms, 525 k-points): 37 s on 16 vCPUs (Intel Xeon).", "Together these used 26 vCPU-minutes."]}}